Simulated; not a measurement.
{"formula": "K2ZnPd2O6", "space_group": "C2/m", "property": "effective masses", "method": {"name": "r²SCAN without spin–orbit coupling or phonons, as the bare bands' conductivity masses, averaged over each edge's carriers at 300 K", "program": "The DFT code and BoltzTraP2 26.3.1"}, "notes": ["A carrier's mass is the harmonic mean over directions.", "The distance to the next band is the least at one k-point, among the states within 0.1 eV of the edge.", "Coordinates of k are in the reciprocal axes of the conventional cell.", "The remaining notes are on the crystal's structure and ground state.", "The gap of an oxide of Zn, Cd, In or tetravalent Sn in r²SCAN is often half the real one."], "caution": "Some of these results are doubtful; see the notes after them.", "structure": {"cell": {"a": 5.308, "b": 9.261, "c": 6.307, "beta": 105.57}, "sites": [["K", "4g", 0, 0.1635, 0], ["Zn", "2c", 0, 0, 0.5], ["Pd", "4h", 0, 0.334, 0.5], ["O", "4i", 0.2909, 0, 0.3297], ["O", "8j", 0.2258, 0.1734, 0.6691]], "relaxed_in": "r²SCAN", "starting_structure": "a calculated one from the Alexandria database"}, "values": {"electron_mass_mₑ": 2.2, "electron_masses_by_direction_mₑ": {"at 19° from [10−1]": 1.4, "along b": 1.9, "at 8° from [101]": 7.5}, "electron_density_of_states_mass_mₑ": 4.0, "effective_density_of_conduction_states_at_300_K_per_cm3": 2e+20, "conduction_bottom_at": "near k = (0.65, 0.01, −0.38)", "distance_to_the_next_conduction_band_eV": 0.35, "hole_mass_mₑ": 5.3, "hole_masses_by_direction_mₑ": {"along b": 3.8, "at 2° from the normal to the bc plane": 4.0, "at 2° from c": 18}, "hole_density_of_states_mass_mₑ": 10, "effective_density_of_valence_states_at_300_K_per_cm3": 8.3e+20, "valence_top_at": "near k = (0.25, 1, 0.31)", "distance_to_the_next_valence_band_eV": 0.0}, "ground_state": {"method": "r²SCAN", "program": "dft", "energy_above_hull_meV_per_atom": 0, "magnetic_order": "none"}, "notes_on_the_results": {"notes": ["The gap of these bands, 1.76 eV, is well under HSE06's with spin–orbit coupling, 3.07, so their edges may be other states than the real ones, or have other shapes."], "on_the_method": {"known_error": "We have no test on bands as narrow as its holes', whose masses depend strongly on the functional, and whose real carriers often hop as small polarons."}}, "run_times": {"this_property": ["r²SCAN single point with band energies, 2 runs (11 atoms, 80 k-points): 14 s (bands at 2 k-points) and 23 s (bands at 114 k-points) on 4 vCPUs (Intel Xeon).", "r²SCAN single point with band energies, 4 runs (11 atoms, 80 k-points): from 6 s (bands at 320 k-points) to 15 s (bands at 276 k-points) on 16 vCPUs, summing to 38 s.", "BoltzTraP2, band interpolation and Boltzmann transport (11 atoms, 6 bands, 629 irreducible k-points): 9 s on 4 vCPUs (Intel Xeon).", "Together these used 13 vCPU-minutes."]}}